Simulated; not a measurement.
{"formula": "Bi4InSe7", "space_group": "P-3m1", "property": "phonon spectrum", "method": {"name": "harmonic phonons by finite displacements in r²SCAN+rVV10", "program": "Our DFT code for the forces and phonopy 4.13 for the interpolation, with our own scripts for the force constants and sums", "known_error": "In our tests of r²SCAN, 11 of 136 crystals with a measured structure had an imaginary mode, and in 7 crystals whose lowest mode was at 20i to 73i cm⁻¹, VASP's lay within 9 cm⁻¹ of it."}, "notes": ["The force constants are from frozen waves at 4 distinct wavevectors, on a superlattice that is at least 8 Å across. One 10.5 Å across wasn't run, since it might have passed our limits on one calculation's memory, time or number of runs.", "The electrons are smeared by 0.15 eV, which weakens any anomaly that comes from the Fermi surface.", "The zone's boundary is listed only where a wave doubles the cell.", "In a metal an imaginary mode can depend on the functional: in our test on a compound without moments, one of about 70i cm⁻¹ in r²SCAN was a real 75 in PBEsol.", "The k-points can move a metal's low modes far: in our tests a denser mesh raised one by half in one metal, and made a large imaginary one real in another.", "The dispersion's lines are in the reciprocal axes of the conventional cell, and run from Γ up to the wave that doubles the primitive cell. A point with * is interpolated, which is least sure for the lowest branches, and can make a real mode imaginary. On a superlattice under 10 Å across, a low mode with * can be off by half or more, as one was in our test of HfVGe.", "A negative frequency is an imaginary one.", "The vibrations are calculated without spin–orbit coupling, which can shift them with such heavy atoms."], "caution": "Some of these results are doubtful; see the notes after them.", "structure": {"cell": {"a": 4.148, "c": 22.835}, "sites": [["Bi", "2d", "1/3", "2/3", 0.1587], ["Bi", "2d", "1/3", "2/3", 0.4155], ["In", "1a", 0, 0, 0], ["Se", "1b", 0, 0, 0.5], ["Se", "2c", 0, 0, 0.2257], ["Se", "2d", "1/3", "2/3", 0.6525], ["Se", "2d", "1/3", "2/3", 0.929]], "relaxed_in": "r²SCAN+rVV10", "starting_structure": "a calculated one from the Alexandria database"}, "values": {"has_imaginary_modes": true, "most_imaginary_frequency_cm-1": -81, "most_imaginary_at": "M", "highest_frequency_cm-1": 181, "optical_frequencies_at_gamma_cm-1": [16, 16, 24, 28, 28, 40, 40, 48, 56, 56, 70, 81, 81, 91, 91, 93, 93, 95, 129, 130, 130, 133, 133, 135, 135, 136, 138, 138, 157, 167, 173, 176, 181], "frequencies_at_zone_boundary_cm-1": {"M": [-81, 35, 39, 42, 45, 46, 47, 54, 56, 58, 64, 66, 72, 77, 85, 88, 94, 95, 96, 101, 105, 115, 120, 125, 127, 129, 131, 135, 135, 141, 145, 147, 156, 157, 161, 164], "L": [-81, 35, 40, 41, 46, 46, 47, 54, 56, 58, 64, 66, 72, 77, 86, 88, 92, 94, 97, 101, 105, 115, 121, 125, 125, 128, 132, 135, 136, 140, 146, 147, 156, 159, 161, 164], "A": [11, 11, 11, 11, 15, 16, 28, 28, 40, 40, 49, 56, 56, 69, 82, 82, 89, 89, 94, 94, 96, 115, 131, 131, 132, 132, 136, 136, 138, 138, 143, 156, 166, 174, 175, 181]}, "dispersion_cm-1": {"(ζ, 0, 0)": {"ζ = 0": [0, 0, 0, 16, 16, 24, 28, 28, 40, 40, 48, 56, 56, 70, 81, 81, 91, 91, 93, 93, 95, 129, 130, 130, 133, 133, 135, 135, 136, 138, 138, 157, 167, 173, 176, 181], "ζ = 1/4*": [-33, 34, 38, 39, 41, 44, 45, 45, 48, 54, 64, 65, 72, 81, 85, 97, 103, 105, 109, 110, 110, 117, 118, 121, 124, 125, 128, 129, 132, 134, 138, 142, 157, 159, 165, 165], "ζ = 1/2": [-81, 35, 39, 42, 45, 46, 47, 54, 56, 58, 64, 66, 72, 77, 85, 88, 94, 95, 96, 101, 105, 115, 120, 125, 127, 129, 131, 135, 135, 141, 145, 147, 156, 157, 161, 164]}, "(ζ, ζ, 0)": {"ζ = 0": [0, 0, 0, 16, 16, 24, 28, 28, 40, 40, 48, 56, 56, 70, 81, 81, 91, 91, 93, 93, 95, 129, 130, 130, 133, 133, 135, 135, 136, 138, 138, 157, 167, 173, 176, 181], "ζ = 1/3*": [-20, -20, 45, 45, 49, 50, 63, 63, 65, 69, 69, 81, 81, 81, 81, 95, 109, 109, 113, 115, 115, 116, 116, 120, 120, 125, 128, 128, 128, 131, 133, 133, 147, 147, 150, 150], "ζ = 1/2": [-81, 35, 39, 42, 45, 46, 47, 54, 56, 58, 64, 66, 72, 77, 85, 88, 94, 95, 96, 101, 105, 115, 120, 125, 127, 129, 131, 135, 135, 141, 145, 147, 156, 157, 161, 164]}, "(0, 0, ζ)": {"ζ = 0": [0, 0, 0, 16, 16, 24, 28, 28, 40, 40, 48, 56, 56, 70, 81, 81, 91, 91, 93, 93, 95, 129, 130, 130, 133, 133, 135, 135, 136, 138, 138, 157, 167, 173, 176, 181], "ζ = 1/4*": [6, 6, 8, 14, 14, 22, 28, 28, 40, 40, 48, 56, 56, 70, 81, 81, 90, 90, 94, 94, 96, 121, 130, 130, 133, 133, 136, 136, 138, 138, 141, 156, 166, 173, 176, 181], "ζ = 1/2": [11, 11, 11, 11, 15, 16, 28, 28, 40, 40, 49, 56, 56, 69, 82, 82, 89, 89, 94, 94, 96, 115, 131, 131, 132, 132, 136, 136, 138, 138, 143, 156, 166, 174, 175, 181]}}, "density_of_states": {"bin_width_cm-1": 10, "percent_of_modes": [0, 0, 2, 4, 10, 6, 7, 5, 4, 6, 9, 7, 12, 11, 3, 7, 3, 1, 0], "percent_imaginary": 2.4}, "mean_frequency_cm-1": null, "zero_point_energy_meV_per_atom": null, "vibrational_entropy_J_per_K_mol_atoms": null, "isochoric_heat_capacity_J_per_K_mol_atoms": null}, "ground_state": {"method": "r²SCAN+rVV10", "program": "our DFT code", "energy_above_hull_meV_per_atom": 39, "magnetic_order": "none"}, "notes_on_the_results": {"notes": ["The imaginary modes weren't calculated again with more k-points, although too few can make one where the bands are steep.", "There are imaginary modes at 2 of the 4 wavevectors that were calculated. The lowest calculated mode is 81i cm⁻¹ at M. It has 78% of its kinetic energy on Se and 22% on Bi. Se moves furthest. So the crystal, as calculated, would distort at 0 K, unless zero-point motion prevents it. Heat can make such a structure stable, which harmonic phonons can't show.", "The sums over the modes don't count as values, since they need every mode to be real. With every imaginary mode, which is 2.4% of all, taken as a real one of the same size, the sums over the zone give a mean frequency of 97 cm⁻¹, a zero-point energy of 18.1 meV per atom, and at 298 K an entropy of 46.9 and a heat capacity of 24.4 J/(K·mol of atoms)."]}, "run_times": {"this_property": ["Our DFT code, r²SCAN+rVV10 single point, 47 runs: from 8 s (12 atoms, 288 k-points) to 5.2 min (24 atoms, 144 k-points) on 16 vCPUs, summing to 70 min.", "phonopy, phonon spectrum and thermal properties from given force constants (12 atoms): 2 s on 4 vCPUs (AMD EPYC).", "phonopy, phonon density of states from given force constants (12 atoms): 2 s on 4 vCPUs (AMD EPYC).", "phonopy, phonon dispersion from given force constants (12 atoms): 2 s on 4 vCPUs (AMD EPYC).", "Together these used 19 vCPU-hours."]}}